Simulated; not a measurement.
{"formula": "BiTaO4", "space_group": "P-1", "property": "relaxed structure and formation energy", "method": {"name": "r²SCAN", "program": "dft", "known_error": "On oxides and halides in our tests, it missed measured formation enthalpies by 0.07 eV per atom and volumes by 1% on average. Its competing phases and elements may have used any of our builds. Put on one zero, their energies agreed within 0.13 meV per atom in nine of ten, but about one magnetic run in fifty ended in another state."}, "notes": ["A learned potential took the relaxation's first steps, and DFT finished it. No distortion of lower symmetry was looked for, except any that an order of spins or orbitals brings, so the crystal may be unstable against one.", "The values with spin–orbit coupling rest on a further run, with no atom moved. All the others leave it out. In our tests on four compounds of Pb, formation energies lay 0.12 eV per atom below measured enthalpies on average without the coupling, and 0.03 below with it.", "The hull is built from a list of measured and predicted phases of these elements, in the same method. Most of those were relaxed by a learned potential and then loosely by DFT, which in a few left the potential's cell as it was.", "In our tests the cohesive energies of 22 transition metals missed by 0.4 eV per atom on average, and a compound carries its elements' errors in proportion.", "Without spin–orbit coupling, which lowers free atoms of Tl, Pb, Bi and Po, the cohesive energy is too high.", "A label such as Bi1 counts that element's sites, in the structure's order.", "The formation energy is relative to rhombohedral Bi, bcc Ta and O₂ molecules.", "A real form can lie above another if it is made at high pressure or temperature. DFT can also misrank two forms, as r²SCAN puts rutile above anatase, and hcp Co above bcc.", "With spin–orbit coupling a gap in r²SCAN is usually too narrow, so it needn't be nearer the real one than the gap without."], "structure": {"cell": {"a": 5.59, "b": 7.694, "c": 7.805, "alpha": 102.68, "beta": 90.16, "gamma": 93.5}, "sites": [["Bi", "2i", 0.2136, 0.1664, 0.384], ["Bi", "2i", 0.2678, 0.1187, 0.8789], ["Ta", "2i", 0.2585, 0.675, 0.3097], ["Ta", "2i", 0.2752, 0.6568, 0.8083], ["O", "2i", 0.0449, 0.8479, 0.8551], ["O", "2i", 0.0629, 0.8928, 0.3271], ["O", "2i", 0.0575, 0.4556, 0.781], ["O", "2i", 0.2075, 0.6705, 0.5493], ["O", "2i", 0.3408, 0.6838, 0.0531], ["O", "2i", 0.4253, 0.4522, 0.2705], ["O", "2i", 0.4559, 0.1662, 0.6359], ["O", "2i", 0.4893, 0.1058, 0.1783]], "relaxed_in": "r²SCAN", "before_relaxation": {"source": "a calculated one from the Materials Project", "space_group": "P-1", "cell": {"a": 5.574, "b": 7.692, "c": 7.771, "alpha": 102.44, "beta": 90.04, "gamma": 93.36}, "sites": [["Bi", "2i", 0.2107, 0.1683, 0.3871], ["Bi", "2i", 0.2663, 0.1195, 0.8825], ["Ta", "2i", 0.2573, 0.6751, 0.3077], ["Ta", "2i", 0.2759, 0.6569, 0.8065], ["O", "2i", 0.043, 0.847, 0.8596], ["O", "2i", 0.0589, 0.8923, 0.3268], ["O", "2i", 0.0607, 0.4539, 0.7838], ["O", "2i", 0.1985, 0.6712, 0.5506], ["O", "2i", 0.3462, 0.6814, 0.0534], ["O", "2i", 0.4217, 0.4501, 0.2759], ["O", "2i", 0.4579, 0.1672, 0.6342], ["O", "2i", 0.4891, 0.1063, 0.1776]]}}, "values": {"formation_energy_eV_per_atom": -2.417, "energy_above_hull_meV_per_atom": 9, "cohesive_energy_eV_per_atom": 6.02, "band_gap_eV": 3.39, "gap_is_direct": true, "least_direct_gap_eV": 3.39, "density_g_per_cm3": 9.22, "volume_Å3_per_atom": 13.62, "magnetic_order": "none", "formation_energy_with_spin_orbit_eV_per_atom": -2.332, "band_gap_with_spin_orbit_eV": 3.05, "least_direct_gap_with_spin_orbit_eV": 3.05, "dimensions_of_bonding": 3, "is_polar": false, "nearest_neighbours_Å": {"Ta–O": 1.88, "Bi–O": 2.17}, "neighbours": {"Bi1": "7 O (4 at 2.17 to 2.38 and 3 at 2.73 to 2.84 Å) [1 more O at 3.22 Å]", "Bi2": "7 O at 2.23 to 2.70 Å [1 more O at 3.15 Å]", "Ta1 and Ta2": "6 O at 1.88 to 2.17 Å [TaO₆ octahedron, uneven bonds, angles 78 to 102°]", "O1 and O8": "1 Ta at 1.99 to 2.17 Å and 3 Bi (2 at 2.22 to 2.34 and 1 at 2.67 to 2.70 Å)", "O2": "1 Ta at 2.04 Å and 3 Bi (1 at 2.17, 1 at 2.43 and 1 at 2.84 Å)", "O3": "2 Ta at 1.88 and 2.02 Å (151° apart)", "O4, O5 and O6": "2 Ta at 1.90 to 2.08 Å (144 to 161° apart) and 1 Bi at 2.57 to 2.75 Å", "O7": "1 Ta at 1.94 Å and 2 Bi at 2.26 and 2.38 Å"}, "shortest_distances_of_other_pairs_Å": {"Bi–Ta": 3.48, "Bi–Bi": 3.68, "Ta–Ta": 3.73}, "lowest_mixture_of_other_formulas": [{"formula": "Bi4Ta2O11", "space_group": "P-1", "share_of_atoms": 0.654, "formation_energy_eV_per_atom": -2.099, "structure_is_from": "the Materials Project"}, {"formula": "BiTa7O19", "space_group": "P-6c2", "share_of_atoms": 0.346, "formation_energy_eV_per_atom": -2.953, "structure_is_from": "the Materials Project"}], "energy_above_that_mixture_meV_per_atom": -23}, "measured": ["Measured: band gap 2.77 eV (powder, UV-visible diffuse reflectance).", "Measured: band gap 3.06 eV (powder, UV-vis diffuse reflectance).", "Measured on BiTaO4 (phase not stated): density 9.149 g/cm³ (from XRD lattice parameters).", "Measured on TaBiO4 (Pnna): volume 13.72 Å³/atom (diffraction)."], "notes_on_the_results": {"notes": ["Through its 7 O, Bi1 shares edges with 4 Bi and 3 Ta, and corners with 1 Bi and 3 Ta. Through its 7 O, Bi2 shares edges with 5 Bi and 3 Ta, and corners with 1 Bi and 2 Ta. Through its 6 O, Ta1 shares edges with 2 Bi, and corners with 4 Bi and 4 Ta (Ta–O–Ta 144 to 161°). Through its 6 O, Ta2 shares edges with 4 Bi, and corners with 1 Bi and 4 Ta (Ta–O–Ta 144 to 161°).", "The crystal lies 9 meV per atom above another structure of this formula, a measured one (COD 1532721) in space group Pnna. That structure has a formation energy of −2.427 eV per atom and 13.9 Å³ per atom, and is listed with 24 atoms in its primitive cell. On its own mesh of k-points, that structure's gap is 3.5 eV in r²SCAN.", "The relaxed crystal is itself among the listed phases, one from the Materials Project, and the Materials Project or the COD lists a sample in its space group.", "No moments survive from a start with parallel spins.", "The band gap is direct, at the zone-boundary point k = (0, 0.5, 0). Here k is in the reciprocal axes of the conventional cell.", "Without spin–orbit coupling, a wide gap in r²SCAN of an oxide of Bi is typically within about 10% of the measured edge of absorption."]}, "run_times": {"relaxation_and_ground_state": ["r²SCAN single point, 2 runs (24 atoms): 8 s (24 k-points) and 1.9 min (36 k-points, spin-polarised) on 4 vCPUs.", "r²SCAN single point (24 atoms, 120 k-points): 11 s on 16 vCPUs (AMD EPYC).", "r²SCAN relaxation (24 atoms, 36 k-points, 7 steps): 10 s on 16 vCPUs (AMD EPYC).", "r²SCAN single point with band energies, 3 runs (24 atoms, 36 k-points): from 22 s (bands at 15 k-points) to 85 s (bands at 139 k-points) on 4 vCPUs (Intel Xeon), summing to 2.2 min.", "r²SCAN single point with band energies (24 atoms, 36 k-points, bands at 39 k-points): 3 s on one H100 GPU.", "r²SCAN+SOC single point with band energies (24 atoms, 24 k-points, bands at 13 k-points): 3 s on one H100 GPU.", "r²SCAN+SOC single point with band energies (24 atoms, 24 k-points, with a search for the band edges over many further k-points): 24 s on 16 vCPUs (Intel Xeon).", "Together these used 29 vCPU-minutes and 6 s of an H100."]}}